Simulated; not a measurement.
{"formula": "TaMo2O8", "space_group": "Cm", "property": "electronic permittivity and Born charges", "method": {"name": "HSE06 perturbation theory, with the ions held, on the structure from r²SCAN+U (U = 2.7 eV on Mo), in its magnetic order", "program": "dft", "known_error": "In our tests of HSE06 on 15 magnetic insulators, beside four in which it gave no value or didn't finish, the electronic permittivity was typically 6% from the measured one, and no crystal's mean error was much over 10%, except in two compounds of Eu, whose values were 20 and 51% too high, but no tested crystal had a moment on a 4d or 5d metal."}, "notes": ["The indices and the reflectance, at normal incidence, hold well below the gap and above the vibrations, and the polarisability is by Clausius and Mossotti's relation. A single permittivity is a mean over directions, and the single index and the reflectance follow from the mean electronic permittivity. The principal indices are listed lowest first, and the birefringence is their spread.", "Tensors have x along a and y in the plane of a and b, and a Born tensor is that of the atom at its site's listed position, with a row for each direction of the field. An element's sites are numbered in the structure's order.", "The structure's stability wasn't tested in HSE06.", "The values leave out spin–orbit coupling.", "The remaining notes are on the crystal's structure and ground state.", "The gap in r²SCAN+U may be too narrow, but a U on Mo or W can also open a gap in a crystal that is really a metal.", "r²SCAN+U can choose the wrong magnetic order, or give one to a crystal that really has none.", "A U can give moments to a compound with one d electron that really has none, as it does the metal SrVO₃, and VO₂, whose ions really pair."], "caution": "Some of these results are doubtful; see the notes after them.", "structure": {"cell": {"a": 9.423, "b": 5.896, "c": 6.397, "beta": 96.24}, "sites": [["Ta", "2a", 0, 0, 0], ["Mo", "2a", 0.3617, 0, 0.3067], ["Mo", "2a", 0.6281, 0, 0.7107], ["O", "2a", 0.175, 0, 0.2404], ["O", "2a", 0.4055, 0, 0.5822], ["O", "2a", 0.6746, 0, 0.463], ["O", "2a", 0.8196, 0, 0.8572], ["O", "4b", 0.0837, 0.2287, 0.8494], ["O", "4b", 0.4309, 0.2476, 0.1986]], "relaxed_in": "r²SCAN+U (U = 2.7 eV on Mo)", "starting_structure": "a calculated one from the Alexandria database"}, "values": {"electronic_permittivity": 4.09, "refractive_index": 2.02, "principal_refractive_indices": [1.896, 2.054, 2.109], "birefringence": 0.213, "reflectance_below_the_gap": 0.114, "electronic_polarisability_Å3_per_formula_unit": 21.4, "electronic_permittivity_tensor": [[4.29, 0, 0.33], [0, 4.22, 0], [0.33, 0, 3.75]], "born_charges_e": [{"site": "Ta", "mean": 8.15, "tensor": [[8.87, 0, 0.41], [0, 9.34, 0], [-0.46, 0, 6.25]]}, {"site": "Mo1", "mean": 4.9, "tensor": [[4.84, 0, 0.71], [0, 4.89, 0], [0.41, 0, 4.98]]}, {"site": "Mo2", "mean": 5.33, "tensor": [[5.44, 0, 0.33], [0, 5.42, 0], [1.23, 0, 5.12]]}, {"site": "O1", "mean": -2.24, "tensor": [[-4.41, 0, -1.8], [0, -0.76, 0], [-1.39, 0, -1.54]]}, {"site": "O2", "mean": -1.87, "tensor": [[-1.48, 0, -1.19], [0, -0.52, 0], [-1.34, 0, -3.6]]}, {"site": "O3", "mean": -1.42, "tensor": [[-1.09, 0, 0.31], [0, -0.73, 0], [0.33, 0, -2.45]]}, {"site": "O4", "mean": -2.77, "tensor": [[-5.45, 0, -2.32], [0, -1.06, 0], [-1.67, 0, -1.8]]}, {"site": "O5", "mean": -2.79, "tensor": [[-1.95, -1.81, 1.05], [-1.77, -4.65, 2.17], [0.63, 1.48, -1.75]]}, {"site": "O6", "mean": -2.26, "tensor": [[-1.4, -1.25, 0.72], [-1.47, -3.64, 1.71], [0.82, 1.65, -1.73]]}]}, "ground_state": {"method": "r²SCAN+U", "program": "dft", "energy_above_hull_meV_per_atom": 44, "magnetic_order": "antiferromagnetic"}, "notes_on_the_results": {"notes": ["The field's k-mesh was a little too coarse. So HSE06's response is corrected by half of the change that PBEsol+U shows from that mesh to a converged one, since HSE06's electronic permittivity changed by about that share in our tests. Uncorrected, the mean electronic permittivity is 4.07."]}, "run_times": {"this_property": ["HSE06 single point (22 atoms, 18 k-points, spin-polarised): 3.6 min on 16 vCPUs (AMD EPYC).", "HSE06 DFPT permittivity and Born charges with their ground state (22 atoms, 18 k-points, spin-polarised): 23 min on 32 vCPUs (AMD EPYC).", "PBEsol+U single point, 4 runs (22 atoms, spin-polarised): from 11 s (18 k-points, light settings) to 20 s (24 k-points) on 4 vCPUs (AMD EPYC), summing to 61 s.", "PBEsol+U single point (22 atoms, 120 k-points, spin-polarised): 26 s on 16 vCPUs (AMD EPYC).", "PBEsol+U search for the lowest filling of the orbitals, 2 runs (22 atoms, 8 k-points, spin-polarised, light settings): 6 to 41 s each on 4 vCPUs (AMD EPYC).", "PBEsol+U single point with band energies, 2 runs (22 atoms, 120 k-points, spin-polarised): 23 s (bands at 29 k-points) and 41 s (bands at 85 k-points) on 16 vCPUs (AMD EPYC).", "PBEsol+U DFPT permittivity and Born charges with their ground state (22 atoms, 18 k-points, spin-polarised): 2.3 min on 16 vCPUs (AMD EPYC).", "PBEsol+U DFPT permittivity and Born charges with their ground state (22 atoms, 48 k-points, 360-point k-mesh for the field's response in a reduced basis, spin-polarised): 8.7 min on 32 vCPUs (AMD EPYC).", "Together these used 19 vCPU-hours."]}}